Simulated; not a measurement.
{"formula": "K3CuF6", "space_group": "P2_1/c", "property": "magnetic ground state among collinear orders", "method": {"name": "r²SCAN", "program": "dft", "known_error": "On insulators without a U in our tests, it told rightly whether a magnet has a net moment or is an antiferromagnet in 124 of 135, missed measured ordered moments by 0.4 μB on average, and gave an order to 9 of 22 that really have none. Its competing phases and elements may have used any of our builds. Put on one zero, their energies agreed within 0.13 meV per atom in nine of ten, but about one magnetic run in fifty ended in another state."}, "notes": ["The moments are spins alone, and a site's is that within a sphere whose radius is about 0.4 of its atom's shortest bond.", "A label such as F1 counts that element's sites, in the structure's order."], "caution": "Some of these results are doubtful; see the notes after them.", "structure": {"cell": {"a": 6.022, "b": 6.182, "c": 10.437, "beta": 124.78}, "sites": [["K", "2a", 0, 0, 0], ["K", "4e", 0.2633, 0.048, 0.7503], ["Cu", "2d", 0.5, 0, 0.5], ["F", "4e", 0.2054, 0.0303, 0.2888], ["F", "4e", 0.2855, 0.6736, 0.0392], ["F", "4e", 0.3839, 0.248, 0.0507]], "relaxed_in": "r²SCAN", "starting_structure": "a calculated one from the Alexandria database"}, "values": {"magnetic_order": "antiferromagnetic", "kind_of_order_is_decided_in_this_method": false, "net_moment_μB_per_formula_unit": 0.0, "site_moments_μB": {"Cu": [1.22, -1.22], "F1": [0.12, -0.12], "F2": [0.13, -0.13], "F3": [0.13, -0.13]}, "list_of_orders": [{"order": "the ground state's order (spins opposed in all of the Cu–Cu pairs at 6.02 Å, none at 6.07 Å, all at 6.10 Å and none at 6.18 Å)", "energy_meV_per_magnetic_atom": -0.5}, {"order": "spins opposed in all of the Cu–Cu pairs at 6.02 Å, all at 6.07 Å, none at 6.10 Å and none at 6.18 Å", "energy_meV_per_magnetic_atom": -0.5}, {"order": "spins opposed in none of the Cu–Cu pairs at 6.02 Å, half at 6.07 Å, half at 6.10 Å and all at 6.18 Å", "energy_meV_per_magnetic_atom": -0.3}, {"order": "spins opposed in all of the Cu–Cu pairs at 6.02 Å, half at 6.07 Å, half at 6.10 Å and none at 6.18 Å", "energy_meV_per_magnetic_atom": -0.3}, {"order": "parallel spins", "energy_meV_per_magnetic_atom": 0}]}, "ground_state": {"method": "r²SCAN", "program": "dft", "energy_above_hull_meV_per_atom": 0}, "notes_on_the_results": {"notes": ["By their coarse meshes of k-points, the list's energies can be several meV off.", "The lowest orders that were compared lie within 1 meV per magnetic atom of each other, so in this method the crystal would order only below about 10 K, if at all, unless other pairs of spins couple more strongly.", "The magnetic order is undecided, since the lowest states are too close to rank with confidence. One of them has a net moment of 2.0 μB per formula unit, and the values are for another. Spins are opposed in all of the Cu–Cu pairs at 6.02 Å and in none at 6.07 Å. The spins form alternating (100) layers, 4.9 Å apart. With its spins parallel, the net moment is 2.00 μB per formula unit, which counts the spin outside the spheres too.", "This is the lowest state found from nine collinear starts. The list's distances and energies, per Cu, are from rougher runs with fewer k-points, on the structure relaxed from parallel spins. With the full k-points, and relaxed only where that promised a gain, this state lies 0.5 meV per Cu below parallel spins. Relaxing this order promised next to no gain, so its structure is the one to which the parallel start relaxed. The gap depends on the order: in r²SCAN and on the same k-points, another state, with a net moment of 2.0 μB per formula unit, has a gap that is 0.13 eV narrower. The list leaves out further states, from −0.1 up.", "Without a U, the gap in r²SCAN of a compound with moments on an open d shell can be several times too narrow."]}}